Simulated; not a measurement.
{"formula": "TbAl3Cl12", "space_group": "P3_112", "property": "Bader charges", "method": {"name": "r²SCAN+rVV10, with Bader's analysis of the density", "program": "our DFT code", "known_error": "In our tests on ten compounds of lanthanides with 4f in the core, our DFT code's charge on the lanthanide was 0.03 to 0.08 e higher than VASP's, and no other element's differed by more."}, "notes": ["A Bader charge is not an oxidation state: in a salt it's usually smaller, and in an alloy it also counts how the atoms share the space.", "Our own script averages the atoms' charges, and gives any maximum of the density on a bond between two like atoms of a non-metal or metalloid to those atoms.", "The remaining notes are on the crystal's structure and ground state.", "Tb is calculated as trivalent, with its 4f electrons held in the core, so their moment and levels are left out. Its PAW file is pslibrary's, regenerated with an added f projector that was set by agreement with VASP.", "The gap in r²SCAN+rVV10 is usually too narrow, but the 4f levels that are left out, above all Pr's and Tb's, can really lie inside a wide gap, and make the real one narrower still."], "values": {"mean_charges_e": {"Tb": 2.14, "Al": 2.46, "Cl": -0.79}, "mean_basin_volumes_Å3": {"Tb": 15.3, "Al": 4.6, "Cl": 33.6}}, "structure": {"cell": {"a": 10.34, "c": 15.33}, "sites": [["Tb", "3a", 0.1691, 0.8309, "1/3"], ["Al", "3b", 0.9281, 0.0719, "5/6"], ["Al", "6c", 0.0299, 0.4423, 0.2654], ["Cl", "6c", 0.0097, 0.1754, 0.5145], ["Cl", "6c", 0.0207, 0.4787, 0.6087], ["Cl", "6c", 0.1577, 0.3384, 0.2845], ["Cl", "6c", 0.1611, 0.504, 0.8044], ["Cl", "6c", 0.2805, 0.1306, 0.3852], ["Cl", "6c", 0.5006, 0.1814, 0.8755]], "relaxed_in": "r²SCAN+rVV10", "starting_structure": "a calculated one from the Materials Project"}, "ground_state": {"method": "r²SCAN+rVV10", "program": "our DFT code", "energy_above_hull_meV_per_atom": 39, "magnetic_order_without_4f_moments": "none"}, "notes_on_the_results": {"notes": ["The basins leave out 9% of the cell, where the density is under 0.001 electrons per bohr³."]}, "run_times": {"this_property": ["Our DFT code, r²SCAN+rVV10 single point with Bader charges (48 atoms, 48 k-points): 61 s on 16 vCPUs (AMD EPYC)."]}}